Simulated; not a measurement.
{"material": "amorphous Hf₀.₆Si₀.₄O₂ on GaN", "family": "amorphous insulators on GaN and silicon carbide", "design": {"channel": "GaN", "host": "Hf", "guest": "Si", "share": 0.4, "nitrogen": 0}, "what": "one periodic stack of amorphous Hf₀.₆Si₀.₄O₂ and GaN(0001), with two interfaces", "formula": "Ga120Hf22H18N120O83Si15", "method": "Quenched from the melt with the learned potential PET-MAD, and partly relaxed in r²SCAN with the channel's inner planes held. The barriers use this stack's line-up, HSE06 edges for the channel, and dielectric-dependent PBE0 edges for the vibrating glass. The channel is two mirrored halves, whose backs are capped with hydrogen and face each other across a gap.", "check_against_measurements": {"summary": "Barriers for holes were compared with 18 photoemission values from three groups, mostly of simple oxides on GaN. A change of insulator within one group's values was 0.63 eV off, against 1.03 eV for predicting no change, but among the metal oxides alone it was hardly better than predicting no change. Barriers for electrons failed the same check (1.6 eV off, no better than no change), and oxynitrides, the interface's own dipole and the other properties are unchecked.", "properties": {"barrier for holes": {"bar": "missed, with an error in a change of 0.63 eV, where 0.5 was allowed and predicting no change gives 1.03", "least_change_taken_as_resolved": "0.65 eV"}}, "failed": {"barrier for electrons": "an error in a change of 1.63 eV, against a bar of 0.50 and 1.60 for predicting no change"}}, "known_limit": "Against 12 measured cases on GaN and SiC, ten of this method's conduction edges were within about 0.8 eV, as often high as low. MgO's was about 3 eV too low, and that of an oxide of Al and Ti 1.5 eV too high. So a change in the barrier for electrons between insulators was no better than predicting none.", "caveats": ["By our own rule, a cell is partly crystallised if its cations' strongest Bragg peak is over half a perfect crystal's. Glassy ones have 0.15 to 0.4 of it, and some lie between.", "The hybrid's gaps of these glasses can miss those of real films by about 2 eV either way. Silica's is 9.9 eV against a measured 8.9 (Afanas'ev and Stesmans, 2000), and MgO's barriers on GaN are 2.3 eV for holes and 0.1 for electrons, against a measured 1.2 and 2.8 (Supardan and colleagues, 2019)."], "against_photoemission": "This very pair wasn't compared. In the check's HfO₂ on GaN, the barrier for holes is 0.31 eV above the median of 2 series of measurements (whose values span 1.3 eV). This design may miss by another amount.", "quench_ps": 13.8, "partly_crystallised": false, "strongest_bragg_peak_of_the_cations": 0.225, "barriers_ev": {"electrons": 2.991, "holes": 1.222}, "r2scan_gap_at_one_k_point_ev": 1.704, "largest_force_left_ev_angstrom": 0.064, "structure_from_learned_potential": {"lattice_angstrom": [[9.567, 5.524, 0.0], [-9.567, 5.524, 0.0], [0.0, 0.0, 46.641]], "sites_fractional": [["Ga", 0.9967, 0.504, 0.6035], ["Ga", 0.1652, 0.8364, 0.601], ["Ga", 0.9963, 0.999, 0.5984], ["Ga", 0.1655, 0.3339, 0.5999], ["Ga", 0.3281, 0.6561, 0.6045], ["Ga", 0.33, 0.1708, 0.5989], ["Ga", 0.4981, 0.5016, 0.5971], ["Ga", 0.6656, 0.8388, 0.6011], ["Ga", 0.493, 0.996, 0.6033], ["Ga", 0.6604, 0.333, 0.5998], ["Ga", 0.8255, 0.6659, 0.6026], ["Ga", 0.8318, 0.1653, 0.5947], ["N", 0.1668, 0.6686, 0.5895], ["N", 0.3332, 0.0025, 0.5876], ["N", 0.1611, 0.1659, 0.586], ["N", 0.3293, 0.4995, 0.5859], ["N", 0.4915, 0.8295, 0.5898], ["N", 0.4969, 0.3312, 0.5852], ["N", 0.6656, 0.6737, 0.5869], ["N", 0.834, 0.0016, 0.5853], ["N", 0.6619, 0.1621, 0.5887], ["N", 0.8284, 0.5001, 0.5885], ["N", 0.9956, 0.83, 0.5877], ["N", 0.9957, 0.3368, 0.5879], ["Ga", 0.1676, 0.667, 0.5469], ["Ga", 0.3335, 0.0001, 0.5458], ["Ga", 0.1663, 0.167, 0.5448], ["Ga", 0.3328, 0.5009, 0.545], ["Ga", 0.4978, 0.832, 0.5469], ["Ga", 0.4994, 0.3327, 0.5444], ["Ga", 0.6676, 0.6682, 0.5455], ["Ga", 0.8334, 0.9989, 0.544], ["Ga", 0.6642, 0.1656, 0.5454], ["Ga", 0.8334, 0.5008, 0.5464], ["Ga", 0.9993, 0.8319, 0.5458], ["Ga", 0.0011, 0.3357, 0.5454], ["N", 0.0, 0.5, 0.5322], ["N", 0.1667, 0.8333, 0.5322], ["N", 0.0, 0.0, 0.5322], ["N", 0.1667, 0.3333, 0.5322], ["N", 0.3333, 0.6667, 0.5322], ["N", 0.3333, 0.1667, 0.5322], ["N", 0.5, 0.5, 0.5322], ["N", 0.6667, 0.8333, 0.5322], ["N", 0.5, 0.0, 0.5322], ["N", 0.6667, 0.3333, 0.5322], ["N", 0.8333, 0.6667, 0.5322], ["N", 0.8333, 0.1667, 0.5322], ["Ga", 0.0, 0.5, 0.4902], ["Ga", 0.1667, 0.8333, 0.4902], ["Ga", 0.0, 0.0, 0.4902], ["Ga", 0.1667, 0.3333, 0.4902], ["Ga", 0.3333, 0.6667, 0.4902], ["Ga", 0.3333, 0.1667, 0.4902], ["Ga", 0.5, 0.5, 0.4902], ["Ga", 0.6667, 0.8333, 0.4902], ["Ga", 0.5, 0.0, 0.4902], ["Ga", 0.6667, 0.3333, 0.4902], ["Ga", 0.8333, 0.6667, 0.4902], ["Ga", 0.8333, 0.1667, 0.4902], ["N", 0.1667, 0.6667, 0.4765], ["N", 0.3333, 1.0, 0.4765], ["N", 0.1667, 0.1667, 0.4765], ["N", 0.3333, 0.5, 0.4765], ["N", 0.5, 0.8333, 0.4765], ["N", 0.5, 0.3333, 0.4765], ["N", 0.6667, 0.6667, 0.4765], ["N", 0.8333, 1.0, 0.4765], ["N", 0.6667, 0.1667, 0.4765], ["N", 0.8333, 0.5, 0.4765], ["N", 0.0, 0.8333, 0.4765], ["N", 1.0, 0.3333, 0.4765], ["Ga", 0.1667, 0.6667, 0.4345], ["Ga", 0.3333, 1.0, 0.4345], ["Ga", 0.1667, 0.1667, 0.4345], ["Ga", 0.3333, 0.5, 0.4345], ["Ga", 0.5, 0.8333, 0.4345], ["Ga", 0.5, 0.3333, 0.4345], ["Ga", 0.6667, 0.6667, 0.4345], ["Ga", 0.8333, 1.0, 0.4345], ["Ga", 0.6667, 0.1667, 0.4345], ["Ga", 0.8333, 0.5, 0.4345], ["Ga", 0.0, 0.8333, 0.4345], ["Ga", 1.0, 0.3333, 0.4345], ["N", 0.0, 0.5, 0.4208], ["N", 0.1667, 0.8333, 0.4208], ["N", 0.0, 0.0, 0.4208], ["N", 0.1667, 0.3333, 0.4208], ["N", 0.3333, 0.6667, 0.4208], ["N", 0.3333, 0.1667, 0.4208], ["N", 0.5, 0.5, 0.4208], ["N", 0.6667, 0.8333, 0.4208], ["N", 0.5, 0.0, 0.4208], ["N", 0.6667, 0.3333, 0.4208], ["N", 0.8333, 0.6667, 0.4208], ["N", 0.8333, 0.1667, 0.4208], ["Ga", 0.0, 0.5, 0.3788], ["Ga", 0.1667, 0.8333, 0.3788], ["Ga", 0.0, 0.0, 0.3788], ["Ga", 0.1667, 0.3333, 0.3788], ["Ga", 0.3333, 0.6667, 0.3788], ["Ga", 0.3333, 0.1667, 0.3788], ["Ga", 0.5, 0.5, 0.3788], ["Ga", 0.6667, 0.8333, 0.3788], ["Ga", 0.5, 0.0, 0.3788], ["Ga", 0.6667, 0.3333, 0.3788], ["Ga", 0.8333, 0.6667, 0.3788], ["Ga", 0.8333, 0.1667, 0.3788], ["N", 0.1667, 0.6667, 0.3651], ["N", 0.3333, 1.0, 0.3651], ["N", 0.1667, 0.1667, 0.3651], ["N", 0.3333, 0.5, 0.3651], ["N", 0.5, 0.8333, 0.3651], ["N", 0.5, 0.3333, 0.3651], ["N", 0.6667, 0.6667, 0.3651], ["N", 0.8333, 1.0, 0.3651], ["N", 0.6667, 0.1667, 0.3651], ["N", 0.8333, 0.5, 0.3651], ["N", 0.0, 0.8333, 0.3651], ["N", 1.0, 0.3333, 0.3651], ["H", 0.3333, 1.0, 0.3432], ["H", 0.1667, 0.1667, 0.3432], ["H", 0.3333, 0.5, 0.3432], ["H", 0.5, 0.8333, 0.3432], ["H", 0.6667, 0.6667, 0.3432], ["H", 0.6667, 0.1667, 0.3432], ["H", 0.8333, 0.5, 0.3432], ["H", 0.0, 0.8333, 0.3432], ["H", 1.0, 0.3333, 0.3432], ["Ga", 0.0068, 0.5024, 0.9972], ["Ga", 0.1702, 0.8358, 0.0008], ["Ga", 0.9992, 0.9964, 0.9975], ["Ga", 0.1662, 0.3335, 0.0011], ["Ga", 0.3568, 0.6752, 0.0007], ["Ga", 0.3342, 0.1675, 0.0028], ["Ga", 0.5021, 0.4977, 0.9986], ["Ga", 0.6718, 0.8256, 0.9974], ["Ga", 0.5022, 0.0028, 0.0003], ["Ga", 0.6691, 0.3344, 0.0011], ["Ga", 0.8327, 0.6824, 0.9997], ["Ga", 0.8335, 0.164, 0.0017], ["N", 0.1776, 0.6678, 0.0113], ["N", 0.3353, 0.0022, 0.0148], ["N", 0.1651, 0.1649, 0.0141], ["N", 0.3366, 0.4993, 0.0134], ["N", 0.5134, 0.844, 0.0148], ["N", 0.5022, 0.333, 0.0147], ["N", 0.6603, 0.6606, 0.0147], ["N", 0.8351, 0.997, 0.0132], ["N", 0.6675, 0.1687, 0.0146], ["N", 0.8391, 0.5095, 0.0105], ["N", 0.006, 0.8359, 0.0142], ["N", 0.0008, 0.3361, 0.0139], ["Ga", 0.1681, 0.6664, 0.0546], ["Ga", 0.3338, 0.0003, 0.0561], ["Ga", 0.1655, 0.1656, 0.0557], ["Ga", 0.3344, 0.4998, 0.0554], ["Ga", 0.5027, 0.8353, 0.0559], ["Ga", 0.5005, 0.334, 0.056], ["Ga", 0.6654, 0.6662, 0.0558], ["Ga", 0.8333, 0.9985, 0.055], ["Ga", 0.6663, 0.1664, 0.0559], ["Ga", 0.8348, 0.5021, 0.0544], ["Ga", 0.0009, 0.8344, 0.0556], ["Ga", 0.0001, 0.334, 0.0556], ["N", 0.0, 0.5, 0.0694], ["N", 0.1667, 0.8333, 0.0694], ["N", 0.0, 0.0, 0.0694], ["N", 0.1667, 0.3333, 0.0694], ["N", 0.3333, 0.6667, 0.0694], ["N", 0.3333, 0.1667, 0.0694], ["N", 0.5, 0.5, 0.0694], ["N", 0.6667, 0.8333, 0.0694], ["N", 0.5, 0.0, 0.0694], ["N", 0.6667, 0.3333, 0.0694], ["N", 0.8333, 0.6667, 0.0694], ["N", 0.8333, 0.1667, 0.0694], ["Ga", 0.0, 0.5, 0.1114], ["Ga", 0.1667, 0.8333, 0.1114], ["Ga", 0.0, 0.0, 0.1114], ["Ga", 0.1667, 0.3333, 0.1114], ["Ga", 0.3333, 0.6667, 0.1114], ["Ga", 0.3333, 0.1667, 0.1114], ["Ga", 0.5, 0.5, 0.1114], ["Ga", 0.6667, 0.8333, 0.1114], ["Ga", 0.5, 0.0, 0.1114], ["Ga", 0.6667, 0.3333, 0.1114], ["Ga", 0.8333, 0.6667, 0.1114], ["Ga", 0.8333, 0.1667, 0.1114], ["N", 0.1667, 0.6667, 0.1251], ["N", 0.3333, 1.0, 0.1251], ["N", 0.1667, 0.1667, 0.1251], ["N", 0.3333, 0.5, 0.1251], ["N", 0.5, 0.8333, 0.1251], ["N", 0.5, 0.3333, 0.1251], ["N", 0.6667, 0.6667, 0.1251], ["N", 0.8333, 1.0, 0.1251], ["N", 0.6667, 0.1667, 0.1251], ["N", 0.8333, 0.5, 0.1251], ["N", 0.0, 0.8333, 0.1251], ["N", 1.0, 0.3333, 0.1251], ["Ga", 0.1667, 0.6667, 0.1671], ["Ga", 0.3333, 1.0, 0.1671], ["Ga", 0.1667, 0.1667, 0.1671], ["Ga", 0.3333, 0.5, 0.1671], ["Ga", 0.5, 0.8333, 0.1671], ["Ga", 0.5, 0.3333, 0.1671], ["Ga", 0.6667, 0.6667, 0.1671], ["Ga", 0.8333, 1.0, 0.1671], ["Ga", 0.6667, 0.1667, 0.1671], ["Ga", 0.8333, 0.5, 0.1671], ["Ga", 0.0, 0.8333, 0.1671], ["Ga", 1.0, 0.3333, 0.1671], ["N", 0.0, 0.5, 0.1808], ["N", 0.1667, 0.8333, 0.1808], ["N", 0.0, 0.0, 0.1808], ["N", 0.1667, 0.3333, 0.1808], ["N", 0.3333, 0.6667, 0.1808], ["N", 0.3333, 0.1667, 0.1808], ["N", 0.5, 0.5, 0.1808], ["N", 0.6667, 0.8333, 0.1808], ["N", 0.5, 0.0, 0.1808], ["N", 0.6667, 0.3333, 0.1808], ["N", 0.8333, 0.6667, 0.1808], ["N", 0.8333, 0.1667, 0.1808], ["Ga", 0.0, 0.5, 0.2227], ["Ga", 0.1667, 0.8333, 0.2227], ["Ga", 0.0, 0.0, 0.2227], ["Ga", 0.1667, 0.3333, 0.2227], ["Ga", 0.3333, 0.6667, 0.2227], ["Ga", 0.3333, 0.1667, 0.2227], ["Ga", 0.5, 0.5, 0.2227], ["Ga", 0.6667, 0.8333, 0.2227], ["Ga", 0.5, 0.0, 0.2227], ["Ga", 0.6667, 0.3333, 0.2227], ["Ga", 0.8333, 0.6667, 0.2227], ["Ga", 0.8333, 0.1667, 0.2227], ["N", 0.1667, 0.6667, 0.2365], ["N", 0.3333, 1.0, 0.2365], ["N", 0.1667, 0.1667, 0.2365], ["N", 0.3333, 0.5, 0.2365], ["N", 0.5, 0.8333, 0.2365], ["N", 0.5, 0.3333, 0.2365], ["N", 0.6667, 0.6667, 0.2365], ["N", 0.8333, 1.0, 0.2365], ["N", 0.6667, 0.1667, 0.2365], ["N", 0.8333, 0.5, 0.2365], ["N", 0.0, 0.8333, 0.2365], ["N", 1.0, 0.3333, 0.2365], ["H", 0.3333, 1.0, 0.2583], ["H", 0.1667, 0.1667, 0.2583], ["H", 0.3333, 0.5, 0.2583], ["H", 0.5, 0.8333, 0.2583], ["H", 0.6667, 0.6667, 0.2583], ["H", 0.6667, 0.1667, 0.2583], ["H", 0.8333, 0.5, 0.2583], ["H", 0.0, 0.8333, 0.2583], ["H", 1.0, 0.3333, 0.2583], ["O", 0.751, 0.7619, 0.6881], ["O", 0.1384, 0.4567, 0.6848], ["O", 0.0524, 0.6143, 0.9024], ["O", 0.5788, 0.9013, 0.7481], ["O", 0.6997, 0.1817, 0.68], ["O", 0.7657, 0.4619, 0.8117], ["O", 0.0288, 0.4426, 0.7623], ["O", 0.9866, 0.3226, 0.9127], ["O", 0.5375, 0.4752, 0.9606], ["Si", 0.3127, 0.8904, 0.9451], ["Hf", 0.8266, 0.2902, 0.9373], ["O", 0.0026, 0.9979, 0.6396], ["O", 0.326, 0.9702, 0.9152], ["O", 0.2952, 0.7326, 0.9392], ["O", 0.642, 0.3045, 0.9609], ["Hf", 0.9239, 0.8732, 0.9312], ["O", 0.934, 0.4301, 0.7112], ["Hf", 0.0912, 0.6419, 0.8555], ["Si", 0.2503, 0.4635, 0.6602], ["O", 0.9967, 0.5298, 0.6416], ["O", 0.2231, 0.7489, 0.6938], ["O", 0.5946, 0.6069, 0.7527], ["Hf", 0.6464, 0.2516, 0.8785], ["Si", 0.8886, 0.9102, 0.773], ["Hf", 0.6902, 0.0597, 0.7826], ["O", 0.4858, 0.7056, 0.9683], ["O", 0.1744, 0.0101, 0.6844], ["O", 0.8014, 0.2454, 0.7992], ["O", 0.5489, 0.9286, 0.8098], ["Si", 0.888, 0.584, 0.899], ["O", 0.5962, 0.6273, 0.8089], ["Hf", 0.6394, 0.0755, 0.7177], ["O", 0.4464, 0.6885, 0.7097], ["O", 0.3357, 0.4127, 0.6807], ["Si", 0.2203, 0.961, 0.8898], ["O", 0.4595, 0.1726, 0.6807], ["O", 0.4967, 0.4765, 0.6344], ["O", 0.8138, 0.1515, 0.9636], ["Hf", 0.3116, 0.9447, 0.6791], ["O", 0.0679, 0.0505, 0.9579], ["O", 0.8033, 0.3105, 0.8522], ["O", 0.4507, 0.7247, 0.8495], ["Hf", 0.6373, 0.7621, 0.7252], ["O", 0.2896, 0.1659, 0.6383], ["O", 0.8274, 0.9591, 0.9149], ["Si", 0.8432, 0.3779, 0.8209], ["O", 0.5345, 0.314, 0.859], ["O", 0.6932, 0.1436, 0.9098], ["O", 0.5479, 0.0372, 0.865], ["Hf", 0.1334, 0.5049, 0.9223], ["O", 0.783, 0.9429, 0.7939], ["Hf", 0.376, 0.2963, 0.8826], ["O", 0.2527, 0.3129, 0.7781], ["O", 0.3312, 0.5406, 0.9232], ["Si", 0.1725, 0.1733, 0.759], ["O", 0.1774, 0.3259, 0.9619], ["Si", 0.5791, 0.1714, 0.6601], ["Si", 0.1531, 0.0245, 0.6508], ["Hf", 0.4196, 0.503, 0.7835], ["O", 0.2917, 0.5245, 0.8154], ["O", 0.2242, 0.8485, 0.8666], ["O", 0.5207, 0.3813, 0.7816], ["O", 0.011, 0.4984, 0.8203], ["Si", 0.886, 0.3964, 0.7453], ["O", 0.74, 0.9151, 0.858], ["Hf", 0.6782, 0.9657, 0.894], ["O", 0.1703, 0.8562, 0.9616], ["O", 0.8255, 0.8089, 0.9714], ["O", 0.9429, 0.1505, 0.6797], ["O", 0.3485, 0.2093, 0.9613], ["Hf", 0.4456, 0.1804, 0.7767], ["O", 0.4313, 0.9658, 0.713], ["Hf", 0.3934, 0.9309, 0.837], ["O", 0.5787, 0.1318, 0.7583], ["O", 0.7064, 0.9288, 0.6357], ["O", 0.8301, 0.9039, 0.7413], ["O", 0.8448, 0.6735, 0.9189], ["O", 0.7866, 0.4178, 0.9057], ["O", 0.3173, 0.6131, 0.6432], ["O", 0.2868, 0.1252, 0.7512], ["Hf", 0.7249, 0.5594, 0.7818], ["O", 0.8283, 0.2187, 0.7388], ["Hf", 0.0405, 0.5817, 0.6813], ["O", 0.6853, 0.9471, 0.698], ["Hf", 0.0159, 0.2845, 0.7095], ["O", 0.3692, 0.4492, 0.8618], ["O", 0.1784, 0.8923, 0.6398], ["Hf", 0.1771, 0.596, 0.788], ["O", 0.2304, 0.741, 0.8207], ["Si", 0.4257, 0.6956, 0.9359], ["O", 0.0013, 0.4756, 0.9574], ["O", 0.5335, 0.8018, 0.9131], ["Hf", 0.3593, 0.7696, 0.7332], ["Hf", 0.4693, 0.3626, 0.6666], ["O", 0.1978, 0.5478, 0.8694], ["O", 0.4572, 0.9774, 0.9622], ["Hf", 0.6297, 0.8083, 0.8265], ["Si", 0.198, 0.2049, 0.9475], ["O", 0.5089, 0.3053, 0.9144], ["O", 0.3479, 0.6179, 0.7639], ["O", 0.2852, 0.0977, 0.8699], ["O", 0.651, 0.4932, 0.6837], ["O", 0.0699, 0.9145, 0.9019], ["O", 0.925, 0.667, 0.6876], ["O", 0.204, 0.7375, 0.7591], ["O", 0.158, 0.3385, 0.638], ["O", 0.1166, 0.2141, 0.7305], ["O", 0.3919, 0.0657, 0.8107], ["O", 0.8728, 0.7628, 0.7826], ["Si", 0.3273, 0.5588, 0.8502], ["Si", 0.5162, 0.3301, 0.9485], ["O", 0.6186, 0.2986, 0.6383], ["O", 0.4801, 0.0155, 0.6444], ["O", 0.788, 0.4577, 0.7535], ["O", 0.0437, 0.0448, 0.7759], ["Si", 0.7809, 0.6414, 0.6742], ["Hf", 0.8191, 0.954, 0.6687], ["O", 0.2266, 0.2281, 0.9142], ["O", 0.9036, 0.6178, 0.8645], ["O", 0.8031, 0.6821, 0.6405]]}, "structure_after_r2scan": {"lattice_angstrom": [[9.567, 5.524, 0.0], [-9.567, 5.524, 0.0], [0.0, 0.0, 46.641]], "sites_fractional": [["Ga", 0.9964, 0.5027, 0.6037], ["Ga", 0.1654, 0.8353, 0.6014], ["Ga", 0.9967, 0.9982, 0.5992], ["Ga", 0.1656, 0.3329, 0.6006], ["Ga", 0.328, 0.6547, 0.6051], ["Ga", 0.3301, 0.1699, 0.5994], ["Ga", 0.4986, 0.5008, 0.5978], ["Ga", 0.6659, 0.8387, 0.6021], ["Ga", 0.4934, 0.9957, 0.6037], ["Ga", 0.6609, 0.3322, 0.6005], ["Ga", 0.826, 0.6655, 0.6031], ["Ga", 0.8315, 0.1634, 0.5957], ["N", 0.1672, 0.6679, 0.5896], ["N", 0.3335, 0.0019, 0.5878], ["N", 0.1614, 0.1653, 0.5863], ["N", 0.3296, 0.4984, 0.5862], ["N", 0.492, 0.829, 0.5902], ["N", 0.4973, 0.3303, 0.5856], ["N", 0.6658, 0.6734, 0.5874], ["N", 0.8345, 0.0002, 0.5856], ["N", 0.6622, 0.1616, 0.5887], ["N", 0.8282, 0.4995, 0.5887], ["N", 0.9961, 0.8297, 0.5879], ["N", 0.9958, 0.3352, 0.5882], ["Ga", 0.1677, 0.667, 0.5471], ["Ga", 0.3336, 0.0002, 0.546], ["Ga", 0.1662, 0.1669, 0.5452], ["Ga", 0.3328, 0.5007, 0.5454], ["Ga", 0.4979, 0.8319, 0.5472], ["Ga", 0.4994, 0.3327, 0.5448], ["Ga", 0.6675, 0.6683, 0.5459], ["Ga", 0.8336, 0.9988, 0.5444], ["Ga", 0.6644, 0.1656, 0.5457], ["Ga", 0.8332, 0.5008, 0.5466], ["Ga", 0.9993, 0.832, 0.5461], ["Ga", 0.0009, 0.3353, 0.5457], ["N", 0.0, 0.5, 0.5322], ["N", 0.1667, 0.8333, 0.5322], ["N", 0.0, 0.0, 0.5322], ["N", 0.1667, 0.3333, 0.5322], ["N", 0.3333, 0.6667, 0.5322], ["N", 0.3333, 0.1667, 0.5322], ["N", 0.5, 0.5, 0.5322], ["N", 0.6667, 0.8333, 0.5322], ["N", 0.5, 0.0, 0.5322], ["N", 0.6667, 0.3333, 0.5322], ["N", 0.8333, 0.6667, 0.5322], ["N", 0.8333, 0.1667, 0.5322], ["Ga", 0.0, 0.5, 0.4902], ["Ga", 0.1667, 0.8333, 0.4902], ["Ga", 0.0, 0.0, 0.4902], ["Ga", 0.1667, 0.3333, 0.4902], ["Ga", 0.3333, 0.6667, 0.4902], ["Ga", 0.3333, 0.1667, 0.4902], ["Ga", 0.5, 0.5, 0.4902], ["Ga", 0.6667, 0.8333, 0.4902], ["Ga", 0.5, 0.0, 0.4902], ["Ga", 0.6667, 0.3333, 0.4902], ["Ga", 0.8333, 0.6667, 0.4902], ["Ga", 0.8333, 0.1667, 0.4902], ["N", 0.1667, 0.6667, 0.4765], ["N", 0.3333, 1.0, 0.4765], ["N", 0.1667, 0.1667, 0.4765], ["N", 0.3333, 0.5, 0.4765], ["N", 0.5, 0.8333, 0.4765], ["N", 0.5, 0.3333, 0.4765], ["N", 0.6667, 0.6667, 0.4765], ["N", 0.8333, 1.0, 0.4765], ["N", 0.6667, 0.1667, 0.4765], ["N", 0.8333, 0.5, 0.4765], ["N", 0.0, 0.8333, 0.4765], ["N", 1.0, 0.3333, 0.4765], ["Ga", 0.1667, 0.6667, 0.4345], ["Ga", 0.3333, 1.0, 0.4345], ["Ga", 0.1667, 0.1667, 0.4345], ["Ga", 0.3333, 0.5, 0.4345], ["Ga", 0.5, 0.8333, 0.4345], ["Ga", 0.5, 0.3333, 0.4345], ["Ga", 0.6667, 0.6667, 0.4345], ["Ga", 0.8333, 1.0, 0.4345], ["Ga", 0.6667, 0.1667, 0.4345], ["Ga", 0.8333, 0.5, 0.4345], ["Ga", 0.0, 0.8333, 0.4345], ["Ga", 1.0, 0.3333, 0.4345], ["N", 0.0, 0.5, 0.4208], ["N", 0.1667, 0.8333, 0.4208], ["N", 0.0, 0.0, 0.4208], ["N", 0.1667, 0.3333, 0.4208], ["N", 0.3333, 0.6667, 0.4208], ["N", 0.3333, 0.1667, 0.4208], ["N", 0.5, 0.5, 0.4208], ["N", 0.6667, 0.8333, 0.4208], ["N", 0.5, 0.0, 0.4208], ["N", 0.6667, 0.3333, 0.4208], ["N", 0.8333, 0.6667, 0.4208], ["N", 0.8333, 0.1667, 0.4208], ["Ga", 0.0, 0.5, 0.3788], ["Ga", 0.1667, 0.8333, 0.3788], ["Ga", 0.0, 0.0, 0.3788], ["Ga", 0.1667, 0.3333, 0.3788], ["Ga", 0.3333, 0.6667, 0.3788], ["Ga", 0.3333, 0.1667, 0.3788], ["Ga", 0.5, 0.5, 0.3788], ["Ga", 0.6667, 0.8333, 0.3788], ["Ga", 0.5, 0.0, 0.3788], ["Ga", 0.6667, 0.3333, 0.3788], ["Ga", 0.8333, 0.6667, 0.3788], ["Ga", 0.8333, 0.1667, 0.3788], ["N", 0.1667, 0.6667, 0.3651], ["N", 0.3333, 1.0, 0.3651], ["N", 0.1667, 0.1667, 0.3651], ["N", 0.3333, 0.5, 0.3651], ["N", 0.5, 0.8333, 0.3651], ["N", 0.5, 0.3333, 0.3651], ["N", 0.6667, 0.6667, 0.3651], ["N", 0.8333, 1.0, 0.3651], ["N", 0.6667, 0.1667, 0.3651], ["N", 0.8333, 0.5, 0.3651], ["N", 0.0, 0.8333, 0.3651], ["N", 1.0, 0.3333, 0.3651], ["H", 0.3333, 1.0, 0.3432], ["H", 0.1667, 0.1667, 0.3432], ["H", 0.3333, 0.5, 0.3432], ["H", 0.5, 0.8333, 0.3432], ["H", 0.6667, 0.6667, 0.3432], ["H", 0.6667, 0.1667, 0.3432], ["H", 0.8333, 0.5, 0.3432], ["H", 0.0, 0.8333, 0.3432], ["H", 1.0, 0.3333, 0.3432], ["Ga", 0.0067, 0.5016, 0.9969], ["Ga", 0.17, 0.8346, 0.0011], ["Ga", 1.0, 0.9961, 0.9982], ["Ga", 0.1661, 0.3322, 0.0014], ["Ga", 0.3558, 0.6734, 0.0008], ["Ga", 0.3345, 0.1668, 0.0032], ["Ga", 0.5013, 0.4971, 0.9988], ["Ga", 0.6735, 0.8258, 0.9981], ["Ga", 0.5017, 0.001, 0.0005], ["Ga", 0.6679, 0.3331, 0.0012], ["Ga", 0.832, 0.6809, 0.9998], ["Ga", 0.8336, 0.1642, 0.0021], ["N", 0.1774, 0.6667, 0.0115], ["N", 0.3352, 0.0014, 0.0149], ["N", 0.1658, 0.1642, 0.0145], ["N", 0.3362, 0.4979, 0.0137], ["N", 0.5139, 0.8425, 0.0148], ["N", 0.502, 0.3325, 0.0149], ["N", 0.6601, 0.6596, 0.015], ["N", 0.8361, 0.9975, 0.0135], ["N", 0.6667, 0.1676, 0.0146], ["N", 0.8387, 0.5082, 0.0105], ["N", 0.0055, 0.8348, 0.0144], ["N", 0.0013, 0.3361, 0.014], ["Ga", 0.1681, 0.666, 0.0546], ["Ga", 0.3338, 0.0002, 0.0561], ["Ga", 0.1657, 0.1657, 0.0558], ["Ga", 0.3343, 0.4996, 0.0554], ["Ga", 0.5028, 0.8353, 0.0558], ["Ga", 0.5005, 0.334, 0.0561], ["Ga", 0.6652, 0.6659, 0.0559], ["Ga", 0.8334, 0.9987, 0.0552], ["Ga", 0.6659, 0.1662, 0.0559], ["Ga", 0.8348, 0.502, 0.0543], ["Ga", 0.0007, 0.8342, 0.0557], ["Ga", 0.0003, 0.3342, 0.0555], ["N", 0.0, 0.5, 0.0694], ["N", 0.1667, 0.8333, 0.0694], ["N", 0.0, 0.0, 0.0694], ["N", 0.1667, 0.3333, 0.0694], ["N", 0.3333, 0.6667, 0.0694], ["N", 0.3333, 0.1667, 0.0694], ["N", 0.5, 0.5, 0.0694], ["N", 0.6667, 0.8333, 0.0694], ["N", 0.5, 0.0, 0.0694], ["N", 0.6667, 0.3333, 0.0694], ["N", 0.8333, 0.6667, 0.0694], ["N", 0.8333, 0.1667, 0.0694], ["Ga", 0.0, 0.5, 0.1114], ["Ga", 0.1667, 0.8333, 0.1114], ["Ga", 0.0, 0.0, 0.1114], ["Ga", 0.1667, 0.3333, 0.1114], ["Ga", 0.3333, 0.6667, 0.1114], ["Ga", 0.3333, 0.1667, 0.1114], ["Ga", 0.5, 0.5, 0.1114], ["Ga", 0.6667, 0.8333, 0.1114], ["Ga", 0.5, 0.0, 0.1114], ["Ga", 0.6667, 0.3333, 0.1114], ["Ga", 0.8333, 0.6667, 0.1114], ["Ga", 0.8333, 0.1667, 0.1114], ["N", 0.1667, 0.6667, 0.1251], ["N", 0.3333, 1.0, 0.1251], ["N", 0.1667, 0.1667, 0.1251], ["N", 0.3333, 0.5, 0.1251], ["N", 0.5, 0.8333, 0.1251], ["N", 0.5, 0.3333, 0.1251], ["N", 0.6667, 0.6667, 0.1251], ["N", 0.8333, 1.0, 0.1251], ["N", 0.6667, 0.1667, 0.1251], ["N", 0.8333, 0.5, 0.1251], ["N", 0.0, 0.8333, 0.1251], ["N", 1.0, 0.3333, 0.1251], ["Ga", 0.1667, 0.6667, 0.1671], ["Ga", 0.3333, 1.0, 0.1671], ["Ga", 0.1667, 0.1667, 0.1671], ["Ga", 0.3333, 0.5, 0.1671], ["Ga", 0.5, 0.8333, 0.1671], ["Ga", 0.5, 0.3333, 0.1671], ["Ga", 0.6667, 0.6667, 0.1671], ["Ga", 0.8333, 1.0, 0.1671], ["Ga", 0.6667, 0.1667, 0.1671], ["Ga", 0.8333, 0.5, 0.1671], ["Ga", 0.0, 0.8333, 0.1671], ["Ga", 1.0, 0.3333, 0.1671], ["N", 0.0, 0.5, 0.1808], ["N", 0.1667, 0.8333, 0.1808], ["N", 0.0, 0.0, 0.1808], ["N", 0.1667, 0.3333, 0.1808], ["N", 0.3333, 0.6667, 0.1808], ["N", 0.3333, 0.1667, 0.1808], ["N", 0.5, 0.5, 0.1808], ["N", 0.6667, 0.8333, 0.1808], ["N", 0.5, 0.0, 0.1808], ["N", 0.6667, 0.3333, 0.1808], ["N", 0.8333, 0.6667, 0.1808], ["N", 0.8333, 0.1667, 0.1808], ["Ga", 0.0, 0.5, 0.2227], ["Ga", 0.1667, 0.8333, 0.2227], ["Ga", 0.0, 0.0, 0.2227], ["Ga", 0.1667, 0.3333, 0.2227], ["Ga", 0.3333, 0.6667, 0.2227], ["Ga", 0.3333, 0.1667, 0.2227], ["Ga", 0.5, 0.5, 0.2227], ["Ga", 0.6667, 0.8333, 0.2227], ["Ga", 0.5, 0.0, 0.2227], ["Ga", 0.6667, 0.3333, 0.2227], ["Ga", 0.8333, 0.6667, 0.2227], ["Ga", 0.8333, 0.1667, 0.2227], ["N", 0.1667, 0.6667, 0.2365], ["N", 0.3333, 1.0, 0.2365], ["N", 0.1667, 0.1667, 0.2365], ["N", 0.3333, 0.5, 0.2365], ["N", 0.5, 0.8333, 0.2365], ["N", 0.5, 0.3333, 0.2365], ["N", 0.6667, 0.6667, 0.2365], ["N", 0.8333, 1.0, 0.2365], ["N", 0.6667, 0.1667, 0.2365], ["N", 0.8333, 0.5, 0.2365], ["N", 0.0, 0.8333, 0.2365], ["N", 1.0, 0.3333, 0.2365], ["H", 0.3333, 1.0, 0.2583], ["H", 0.1667, 0.1667, 0.2583], ["H", 0.3333, 0.5, 0.2583], ["H", 0.5, 0.8333, 0.2583], ["H", 0.6667, 0.6667, 0.2583], ["H", 0.6667, 0.1667, 0.2583], ["H", 0.8333, 0.5, 0.2583], ["H", 0.0, 0.8333, 0.2583], ["H", 1.0, 0.3333, 0.2583], ["O", 0.7563, 0.7629, 0.6891], ["O", 0.1401, 0.4557, 0.6856], ["O", 0.0431, 0.6144, 0.9025], ["O", 0.5748, 0.8968, 0.7491], ["O", 0.6984, 0.1778, 0.6812], ["O", 0.7597, 0.4545, 0.8119], ["O", 0.021, 0.4444, 0.7637], ["O", 0.9845, 0.3214, 0.9126], ["O", 0.5345, 0.472, 0.961], ["Si", 0.3094, 0.8868, 0.9452], ["Hf", 0.826, 0.2899, 0.9372], ["O", 0.004, 0.9975, 0.6403], ["O", 0.3227, 0.9706, 0.9159], ["O", 0.2909, 0.7298, 0.9383], ["O", 0.6382, 0.3013, 0.9612], ["Hf", 0.9175, 0.8722, 0.9316], ["O", 0.9368, 0.4341, 0.7118], ["Hf", 0.0809, 0.6393, 0.8557], ["Si", 0.2512, 0.4623, 0.661], ["O", 0.996, 0.5252, 0.6418], ["O", 0.2229, 0.7475, 0.6942], ["O", 0.5905, 0.6068, 0.7542], ["Hf", 0.641, 0.2496, 0.8792], ["Si", 0.8806, 0.9048, 0.7751], ["Hf", 0.6762, 0.0496, 0.7847], ["O", 0.4764, 0.6982, 0.9683], ["O", 0.1751, 0.0083, 0.6848], ["O", 0.7934, 0.2357, 0.8008], ["O", 0.5371, 0.9195, 0.8119], ["Si", 0.8787, 0.5829, 0.8991], ["O", 0.5856, 0.6169, 0.8105], ["Hf", 0.6378, 0.0727, 0.7192], ["O", 0.4466, 0.6856, 0.7105], ["O", 0.3374, 0.4118, 0.6814], ["Si", 0.215, 0.9568, 0.8906], ["O", 0.4616, 0.1725, 0.6814], ["O", 0.498, 0.4762, 0.6351], ["O", 0.8153, 0.1548, 0.9641], ["Hf", 0.3131, 0.9433, 0.6798], ["O", 0.0664, 0.0457, 0.9586], ["O", 0.8, 0.3096, 0.8535], ["O", 0.4451, 0.7169, 0.852], ["Hf", 0.6372, 0.7586, 0.7259], ["O", 0.2917, 0.1645, 0.6388], ["O", 0.8236, 0.9617, 0.9159], ["Si", 0.8382, 0.3718, 0.8216], ["O", 0.5306, 0.3129, 0.8592], ["O", 0.6898, 0.1416, 0.9104], ["O", 0.5401, 0.0341, 0.8659], ["Hf", 0.1305, 0.5061, 0.9205], ["O", 0.7707, 0.9346, 0.795], ["Hf", 0.3699, 0.2902, 0.8823], ["O", 0.2481, 0.3038, 0.7825], ["O", 0.3263, 0.5364, 0.9229], ["Si", 0.1634, 0.1687, 0.7623], ["O", 0.1769, 0.3202, 0.9625], ["Si", 0.5804, 0.17, 0.6608], ["Si", 0.1544, 0.0228, 0.6512], ["Hf", 0.4129, 0.4983, 0.7846], ["O", 0.2862, 0.5258, 0.8164], ["O", 0.2181, 0.8424, 0.8681], ["O", 0.5159, 0.379, 0.7815], ["O", 0.0056, 0.4934, 0.8211], ["Si", 0.8818, 0.3976, 0.7455], ["O", 0.7332, 0.9086, 0.8588], ["Hf", 0.6733, 0.9634, 0.8944], ["O", 0.1678, 0.8519, 0.9621], ["O", 0.8218, 0.8067, 0.9718], ["O", 0.9465, 0.1475, 0.6819], ["O", 0.3471, 0.2057, 0.9617], ["Hf", 0.4389, 0.1783, 0.7767], ["O", 0.4306, 0.9635, 0.7135], ["Hf", 0.3847, 0.9322, 0.8381], ["O", 0.5722, 0.1265, 0.7592], ["O", 0.7084, 0.9319, 0.6364], ["O", 0.8278, 0.8988, 0.7428], ["O", 0.836, 0.6716, 0.9195], ["O", 0.7806, 0.4166, 0.9065], ["O", 0.3174, 0.6119, 0.6438], ["O", 0.2742, 0.1184, 0.7529], ["Hf", 0.7183, 0.5544, 0.7828], ["O", 0.8259, 0.2215, 0.7389], ["Hf", 0.0426, 0.5803, 0.6813], ["O", 0.6861, 0.9451, 0.6993], ["Hf", 0.0143, 0.2851, 0.711], ["O", 0.3533, 0.4392, 0.8627], ["O", 0.1788, 0.8904, 0.6401], ["Hf", 0.173, 0.5966, 0.7889], ["O", 0.2235, 0.7405, 0.8215], ["Si", 0.4204, 0.6907, 0.9358], ["O", 0.0014, 0.4759, 0.9571], ["O", 0.5325, 0.7998, 0.914], ["Hf", 0.3571, 0.7654, 0.7339], ["Hf", 0.4702, 0.3615, 0.6671], ["O", 0.1888, 0.5462, 0.8704], ["O", 0.4533, 0.9708, 0.9626], ["Hf", 0.6199, 0.799, 0.8281], ["Si", 0.1961, 0.1994, 0.9477], ["O", 0.5038, 0.3023, 0.9145], ["O", 0.3387, 0.6098, 0.7643], ["O", 0.2819, 0.0909, 0.8698], ["O", 0.6508, 0.4943, 0.6843], ["O", 0.0658, 0.9127, 0.9029], ["O", 0.9257, 0.6633, 0.6879], ["O", 0.2054, 0.7406, 0.76], ["O", 0.1592, 0.3369, 0.6388], ["O", 0.109, 0.2181, 0.7348], ["O", 0.391, 0.0696, 0.8114], ["O", 0.8656, 0.7584, 0.7853], ["Si", 0.3181, 0.5539, 0.8513], ["Si", 0.5133, 0.3274, 0.9485], ["O", 0.6218, 0.2981, 0.639], ["O", 0.4808, 0.0147, 0.6448], ["O", 0.7811, 0.4559, 0.7534], ["O", 0.0344, 0.0406, 0.7792], ["Si", 0.7827, 0.6414, 0.6746], ["Hf", 0.8183, 0.954, 0.67], ["O", 0.2227, 0.2198, 0.9144], ["O", 0.8938, 0.6173, 0.8648], ["O", 0.8041, 0.6825, 0.641]]}, "definitions": "The barrier for holes is the channel's valence edge less the insulator's, and that for electrons is the insulator's conduction edge less the channel's. By our own rule, the glass's valence edge passes over one filled level for every 20 anions, which in oxides usually puts it 0.2 to 0.7 eV under the highest, and with nitrogen can put it further. Its conduction edge passes over up to as many empty levels that are spread over fewer than ten atoms.", "run_times": ["r²SCAN and HSE06 on the channel's crystal (4 atoms): 11 s on 16 vCPUs (Intel Xeon).", "melt, quench and vibrations of the glass with PET-MAD, 6 runs (105 atoms): 1,187 to 1,259 s each on 4 vCPUs (Intel Xeon).", "r²SCAN relaxation of the glass in the DFT code, 6 runs (105 atoms): 178 to 429 s each on 16 vCPUs (AMD EPYC, Intel Xeon).", "levels of the glass in the DFT code, once with HSE06 and twice with dielectric-dependent PBE0, 6 runs (105 atoms): 356 to 573 s each on 16 vCPUs (AMD EPYC, Intel Xeon).", "melt and quench of the insulator on the channel with PET-MAD, 10 runs (288 atoms): 1,500 to 2,247 s each on 16 vCPUs (AMD EPYC).", "r²SCAN relaxation of the stack in the DFT code, 10 runs (378 atoms): 423 to 1,807 s each on 16 vCPUs (AMD EPYC, Intel Xeon)."]}